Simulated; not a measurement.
{"formula": "CaLaPS", "space_group": "R3m", "property": "surface energy and band edges", "of": {"face": "(1 0 -1 7)", "terminations": ["half a plane of S, with La at 0.65 Å beneath it as cut", "half a plane of S, with Ca at 0.56 Å beneath it as cut"]}, "method": {"name": "r²SCAN+rVV10 on a slab, with HSE06 for the band edges that are marked so", "program": "dft", "known_error": "In our tests on ten faces, ionisation energies were on average 0.4 eV off in HSE06 and 0.8 in r²SCAN, and up to 1.1 and 1.7 too low (MgO), and seven faces' affinities 0.3 and 0.4 eV off on average, and up to 0.9 and 1.2; the surface energy is untested."}, "notes": ["The cut leaves half of one plane on each side, and a face that ends in a whole plane can have very different values.", "The cut breaks 5.5 Ca–S (2.95 Å), 5.5 La–S (3.02 Å), 2.2 Ca–P (2.94 Å) and 2.2 La–P (2.90 Å) bonds per nm², for the two new faces together.", "The slab's two sides differ, so its energy and stress are their means, and any pair of numbers is in the order of the terminations.", "The slab is bare and stoichiometric. A learned potential (PET-OMat) chose its cut and starting positions, from which r²SCAN+rVV10 relaxed it, with its middle held. A reconstruction may have been missed.", "The remaining notes are on the crystal's structure and ground state.", "The gap in r²SCAN+rVV10 is typically 20 to 30% too narrow, by our tests."], "structure": {"cell": {"a": 4.196, "c": 20.209}, "sites": [["Ca", "3a", 0, 0, 0], ["La", "3a", 0, 0, 0.4949], ["P", "3a", 0, 0, 0.7492], ["S", "3a", 0, 0, 0.2504]], "relaxed_in": "r²SCAN+rVV10", "starting_structure": "a calculated one from the Alexandria database", "slab": {"atoms": 80, "thickness_A": 22.6, "surface_cell": {"a": 8.39, "b": 11.03, "gamma": 101.0}}}, "values": {"mean_surface_energy_J_per_m2": 0.94, "ionisation_energy_eV": [4.49, 4.63], "electron_affinity_eV": [3.39, 3.53], "ionisation_energy_hse06_eV": [4.67, 4.83], "electron_affinity_hse06_eV": [3.23, 3.39], "mean_tensile_surface_stress_averaged_over_directions_N_per_m": 0.4, "outer_atoms_move_out_from_slab_middle_A": [{"S": -0.08}, {"S": -0.11}]}, "ground_state": {"method": "r²SCAN+rVV10", "program": "dft", "energy_above_hull_meV_per_atom": 77, "magnetic_order": "none"}, "notes_on_the_results": {"notes": ["Another cut of this face gives 0.97 J/m², as the mean of its two sides."]}, "run_times": {"this_property": ["The learned potential PET-OMat, first guess at the structure, which DFT may not use (4 atoms): 10 s on 4 vCPUs (AMD EPYC).", "The learned potential PET-OMat, screening and relaxations of candidate slabs, 4 runs (at most 128 atoms): from 18 s (1 face) to 2.0 min (13 faces) on 16 vCPUs (AMD EPYC), summing to 3.5 min.", "r²SCAN+rVV10 single point, 14 runs (cell with vacuum): from 18 s (28 atoms, 9 k-points) to 3.9 min (80 atoms, 12 k-points) on 16 vCPUs (Intel Xeon), summing to 15 min.", "r²SCAN+rVV10 single point, 6 runs: from 10 s (4 atoms, 135 k-points) to 91 s (4 atoms, 2,002 k-points) on 4 vCPUs (Intel Xeon), summing to 2.8 min.", "r²SCAN+rVV10 relaxation in a fixed cell, 6 runs (cell with vacuum): from 31 s (28 atoms, 9 k-points, 4 steps) to 1.9 min (56 atoms, 4 k-points, 5 steps) on 16 vCPUs (Intel Xeon), summing to 7.1 min.", "r²SCAN+rVV10 single point with band energies, 3 runs (cell with vacuum): from 79 s (40 atoms, 16 k-points, bands at 20 k-points) to 6.2 min (80 atoms, 12 k-points, bands at 17 k-points) on 16 vCPUs (Intel Xeon), summing to 12 min.", "r²SCAN+rVV10 single point with band energies, 2 runs (4 atoms, bands at 1 k-point): 6 s (64 k-points) and 8 s (196 k-points) on 4 vCPUs (Intel Xeon).", "HSE06 single point with band energies (4 atoms, 196 k-points, bands at 1 k-point): 10 s on 16 vCPUs (Intel Xeon).", "HSE06 single point, 3 runs (cell with vacuum): from 2.8 min (56 atoms, 4 k-points) to 3.0 min (28 atoms, 9 k-points) on 16 vCPUs (Intel Xeon), summing to 8.8 min.", "Together these used 13 vCPU-hours.", "These runs were for 5 cuts of its faces together."]}}